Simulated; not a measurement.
{"formula": "BeSiSb2", "space_group": "I-42d", "property": "surface energy and band edges", "of": {"face": "(0 0 1)", "terminations": ["half a plane of BeSi, with 2 Sb at 1.45 Å beneath it as cut", "half a plane of BeSi, with 2 Sb at 1.45 Å beneath it as cut"]}, "method": {"name": "r²SCAN+rVV10 on a slab, with HSE06 for the band edges that are marked so", "program": "dft", "known_error": "In our tests on ten faces, ionisation energies were on average 0.4 eV off in HSE06 and 0.8 in r²SCAN, and up to 1.1 and 1.7 too low (MgO), and seven faces' affinities 0.3 and 0.4 eV off on average, and up to 0.9 and 1.2; the surface energy is untested."}, "notes": ["The band edges are the crystal's own, and leave out the face's states in the gap, which either side may hold.", "The cut leaves half of one plane on each side, and a face that ends in a whole plane can have very different values.", "The cut breaks 6.0 Be–Sb (2.44 Å) and 6.0 Si–Sb (2.58 Å) bonds per nm², for the two new faces together.", "The slab's two sides end in the same planes, but their atoms may lie differently, so its energy and stress are their means, and any pair of numbers has one for each.", "The slab is bare and stoichiometric. A learned potential (PET-OMat) chose its cut and starting positions, from which r²SCAN+rVV10 relaxed it, with its middle held. A reconstruction may have been missed.", "The remaining notes are on the crystal's structure and ground state.", "Without spin–orbit coupling, a narrow gap in r²SCAN+rVV10 of a compound of Sb, Te, Hg or Tl can be too wide as well as too narrow.", "With spin–orbit coupling a gap in r²SCAN+rVV10 is usually too narrow, so it needn't be nearer the real one than the gap without."], "caution": "Some of these results are doubtful; see the notes after them.", "structure": {"cell": {"a": 5.795, "c": 11.588}, "sites": [["Be", "4a", 0, 0, 0], ["Si", "4b", 0, 0, 0.5], ["Sb", "8d", 0.2283, 0.25, 0.125]], "relaxed_in": "r²SCAN+rVV10", "starting_structure": "a calculated one from the Alexandria database", "slab": {"atoms": 64, "thickness_A": 23.2, "surface_cell": {"a": 5.79, "b": 11.59, "gamma": 90.0}}}, "values": {"mean_surface_energy_J_per_m2": 1.0, "ionisation_energy_eV": [4.7, 4.67], "electron_affinity_eV": [4.11, 4.08], "ionisation_energy_hse06_eV": [4.8, 4.78], "electron_affinity_hse06_eV": [3.88, 3.86], "empty_surface_states_below_conduction_bottom_eV": 0.3, "mean_tensile_surface_stress_averaged_over_directions_N_per_m": 1.2, "outer_atoms_move_out_from_slab_middle_A": [{"Be": -0.8, "Si": -0.89}, {"Be": -0.88, "Si": -0.85}]}, "ground_state": {"method": "r²SCAN+rVV10", "program": "dft", "energy_above_hull_meV_per_atom": 39, "magnetic_order": "none"}, "notes_on_the_results": {"notes": ["Relaxing forms new Be–Si bonds of 2.17 Å.", "It moves Si atoms by up to 1.6 Å, so the values are of a face that has rearranged, and may no longer end as it was cut.", "The values leave out spin–orbit coupling, which takes the crystal's gap from 0.58 to 0.40 eV, and can move both band edges.", "Another cut of this face gives 1.1 J/m².", "Another cut of this face, which the learned potential puts about as low or lower, wasn't calculated to the end or failed a check."]}, "run_times": {"this_property": ["The learned potential PET-OMat, first guess at the structure, which DFT may not use (8 atoms): 8 s on 4 vCPUs (Intel Xeon).", "The learned potential PET-OMat, screening and relaxations of candidate slabs, 4 runs (at most 128 atoms): from 41 s (1 face) to 5.8 min (13 faces) on 16 vCPUs (AMD EPYC), summing to 8.7 min.", "r²SCAN+rVV10 relaxation in a fixed cell (24 atoms, 16 k-points, cell with vacuum, 5 steps): 82 s on 4 vCPUs (Intel Xeon 6975P-C).", "r²SCAN+rVV10 relaxation in a fixed cell, 10 runs (cell with vacuum): from 32 s (24 atoms, 16 k-points, 5 steps) to 75 s (32 atoms, 42 k-points, 5 steps) on 16 vCPUs, summing to 9.2 min.", "r²SCAN+rVV10 single point, 7 runs: from 9 s (8 atoms, 144 k-points) to 2.8 min (48 atoms, 15 k-points, cell with vacuum) on 4 vCPUs, summing to 5.8 min.", "r²SCAN+rVV10 single point, 20 runs: from 10 s (24 atoms, 12 k-points, cell with vacuum) to 2.3 min (64 atoms, 49 k-points, cell with vacuum) on 16 vCPUs (AMD EPYC), summing to 15 min.", "r²SCAN+rVV10 single point with band energies, 4 runs (cell with vacuum): from 57 s (40 atoms, 16 k-points, bands at 20 k-points) to 2.0 min (64 atoms, 15 k-points, bands at 22 k-points) on 16 vCPUs (AMD EPYC), summing to 6.7 min.", "r²SCAN+rVV10 single point with band energies, 2 runs (8 atoms, bands at 1 k-point): 9 s (75 k-points) and 10 s (5×5×5 k-mesh) on 4 vCPUs (AMD EPYC).", "HSE06 single point with band energies (8 atoms, 75 k-points, bands at 2 k-points): 16 s on 16 vCPUs (AMD EPYC).", "HSE06 single point, 5 runs (cell with vacuum): from 39 s (24 atoms, 9 k-points) to 2.5 min (48 atoms, 6 k-points) on 16 vCPUs (AMD EPYC), summing to 8.4 min.", "Together these used 13 vCPU-hours.", "These runs were for 6 cuts of its faces together."]}}